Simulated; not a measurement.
{"material": "K₀.₅Na₀.₅NbO₃/La₀.₅Y₀.₅ScO₃ on K₀.₅Na₀.₅NbO₃(001)", "family": "junctions of perovskite oxides", "design": {"substrate": "K0.5Na0.5NbO3", "face": "001", "first": "K0.5Na0.5NbO3", "second": "La0.5Y0.5ScO3"}, "junction": "K₀.₅Na₀.₅NbO₃/La₀.₅Y₀.₅ScO₃ on K₀.₅Na₀.₅NbO₃(001)", "structure": "perovskite", "substrate": "K₀.₅Na₀.₅NbO₃", "face": "(001)", "method": {"program": "dft", "version": "0.2.0 for most permittivities and relaxations of superlattices", "settings": "PAW at 520 eV. Each layer is relaxed in r²SCAN as a strained bulk crystal. Its band edges are those of a dielectric-dependent hybrid, which is PBE0 with its share of exact exchange set once to the inverse of the layer's electronic permittivity in r²SCAN. r²SCAN adds the shifts from a finer k-mesh and from spin–orbit coupling. The potentials at the atoms of an r²SCAN superlattice line up the two layers, whose middles are held while the interfaces relax, and the barriers are the mean of its two interfaces'."}, "check_against_measurements": {"summary": "The barrier for holes was compared with five measured junctions (Schafranek et al., 2011; Treske et al., 2015; Baniecki et al., 2017; Kim et al., 2019; Hoffmann et al., 2026), which are too few for a verdict. Two of the five are photoemission values that their authors think 0.3 and 0.4 eV too small, and two more junctions were left out since laboratories disagree. Its mean error was 0.58 eV in a value, more than the measured values' mean size of 0.34 eV, and 0.43 eV in a change between two junctions, which beats predicting no change (0.73 eV) only through one of the five. Two barriers calculated as 1.1 eV were measured as 0.16 and 0.30 eV, and one calculated as −0.54 eV as 0.15 eV. HSE06, which hadn't been chosen beforehand, did better on the same five, with 0.37 eV in a value and 0.16 eV in a change. The barrier for electrons did worse than predicting no change, with a mean error of 1.2 eV on six junctions, whose values were derived from valence offsets and gaps, or from tunnelling fits that their authors call underestimates (Kim et al., 2017 and 2019; Cho et al., 2021). Alloys and the gaps are unchecked.", "properties": {"barrier for holes": {"bar": "missed, with too few cases, an error in a change of 0.43 eV, against a bar of 0.35 and 0.73 for predicting no change, and an error in a value of 0.58 eV, against a bar of 0.17", "least_change_taken_as_resolved": "0.75 eV"}}, "failed": {"barrier for electrons": "an error in a change of 0.83 eV, against a bar of 0.13 and 0.27 for predicting no change"}}, "warnings": "An alloy is one small ordered cell, the interfaces are undoped, and the atoms don't vibrate. Whether a layer could be grown, or would relax its strain, separate or take another structure, is untested. Each bulk layer keeps a centre of inversion, so a ferroelectric is calculated unpolarised. The superlattice's free planes can polarise. In five junctions with a titanate, barring their moves in the plane changed the r²SCAN line-up by up to 0.05 eV. Relaxed in the DFT code's r²SCAN, eleven alloys' lattice constants lay from 0.1% below to 0.8% above the interpolated ones, so an alloy's strains can be out by that much. Two B cations in equal amounts are in rock-salt order, whose gap may be far from a random alloy's. The layers share an AO plane at one interface and a BO₂ plane at the other, and the barriers are the mean of the two. Those planes leave no charge even where the cations' valences differ, so any electron gas is left out.", "definitions": "The barrier for electrons is the second layer's conduction edge less the first's, and that for holes is the first's valence edge less the second's. Of the four methods, the last is the result, and the only one that the check against measurements speaks of. The substrate only sets the lattice in the plane. Strain is positive under tension, against a lattice that in an alloy is interpolated linearly between calculated ones.", "barriers_from_the_first_layer_into_the_second_eV": {"r²SCAN": {"electrons": 2.723, "holes": -0.188}, "HSE06": {"electrons": 3.117, "holes": -0.169}, "dielectric-dependent hybrid": {"electrons": 3.186, "holes": 0.073}, "that hybrid with spin–orbit coupling": {"electrons": 3.223, "holes": 0.067}}, "calculated_alignment": "between straddling and staggered, as one barrier is under 0.1 eV", "layers": [{"material": "K₀.₅Na₀.₅NbO₃", "is_an_ordered_model_of_an_alloy": true, "strains_along_the_cell_vectors_in_the_plane_percent": [0.0, 0.0], "principal_strains_in_the_plane_percent": [0.0, 0.0], "strain_along_the_growth_percent": 0.97, "mean_bonds_A": {"Nb–O": 1.98}, "mean_B_O_B_angles_degrees": {"in the plane": 173.0, "across the plane": 173.4}, "electronic_permittivity_r2scan": 5.57, "share_of_exact_exchange": 0.18, "orbitals_of_the_edges_r2scan": {"valence": {"O 2p": 0.995, "Nb 4d": 0.005}, "conduction": {"O 2p": 0.006, "Nb 4d": 0.994}}, "gap_eV": {"r²SCAN": 2.06, "HSE06": 2.948, "dielectric-dependent hybrid": 3.101, "that hybrid with spin–orbit coupling": 3.067}, "structure_before_relaxing_A": {"symbols": ["O", "O", "O", "O", "O", "O", "O", "O", "O", "O", "O", "O", "Nb", "Nb", "Nb", "Nb", "K", "Na", "K", "Na"], "cell": [[5.572, 0.0, 0.0], [0.0, 5.572, 0.0], [0.0, 0.0, 7.88]], "positions": [[1.2537, 1.5323, -0.197], [4.0397, 1.2537, 0.197], [1.5323, 4.3183, -0.197], [4.3183, 4.0397, 0.197], [0.2786, 0.0, 1.97], [2.5074, 2.786, 1.97], [1.2537, 1.5323, 4.137], [4.0397, 1.2537, 3.743], [1.5323, 4.3183, 4.137], [4.3183, 4.0397, 3.743], [-0.2786, 0.0, 5.91], [3.0646, 2.786, 5.91], [0.0, 0.0, 0.0], [2.786, 2.786, 0.0], [0.0, 0.0, 3.94], [2.786, 2.786, 3.94], [2.786, 0.0, 1.97], [0.0, 2.786, 1.97], [2.786, 0.0, 5.91], [0.0, 2.786, 5.91]]}, "structure_after_relaxing_A": {"symbols": ["O", "O", "O", "O", "O", "O", "O", "O", "O", "O", "O", "O", "Nb", "Nb", "Nb", "Nb", "K", "Na", "K", "Na"], "cell": [[5.572, 0.0, 0.0], [0.0, 5.572, 0.0], [0.0, 0.0, 7.956599]], "positions": [[1.310756, 1.475254, 7.843004], [4.122403, 1.33641, 0.000484], [1.449597, 4.23559, 7.956115], [4.261244, 4.096746, 0.113595], [0.06354, 0.095247, 1.98915], [2.690294, 2.723201, 1.98915], [1.310756, 1.475254, 4.091895], [4.122403, 1.33641, 3.977816], [1.449597, 4.23559, 3.978784], [4.261244, 4.096746, 3.864705], [5.50846, -0.095247, 5.96745], [2.881706, 2.848799, 5.96745], [0.0, 0.0, 0.0], [2.786, 2.786, 0.0], [0.0, 0.0, 3.9783], [2.786, 2.786, 3.9783], [2.796024, -0.009784, 1.98915], [0.016806, 2.769535, 1.98915], [2.775976, 0.009784, 5.96745], [-0.016806, 2.802465, 5.96745]]}}, {"material": "La₀.₅Y₀.₅ScO₃", "is_an_ordered_model_of_an_alloy": true, "strains_along_the_cell_vectors_in_the_plane_percent": [-1.43, -1.43], "principal_strains_in_the_plane_percent": [-1.43, -1.43], "strain_along_the_growth_percent": 1.6, "mean_bonds_A": {"Sc–O": 2.092}, "mean_B_O_B_angles_degrees": {"in the plane": 144.3, "across the plane": 144.0}, "electronic_permittivity_r2scan": 4.5, "share_of_exact_exchange": 0.222, "orbitals_of_the_edges_r2scan": {"valence": {"O 2p": 0.953, "La 5p": 0.012, "La 5d": 0.012, "Y 4d": 0.014}, "conduction": {"O 2p": 0.04, "Sc 3d": 0.685, "La 5d": 0.108, "La 4f": 0.148, "Y 4d": 0.019}}, "gap_eV": {"r²SCAN": 4.595, "HSE06": 5.895, "dielectric-dependent hybrid": 6.36, "that hybrid with spin–orbit coupling": 6.356}, "structure_before_relaxing_A": {"symbols": ["O", "O", "O", "O", "O", "O", "O", "O", "O", "O", "O", "O", "Sc", "Sc", "Sc", "Sc", "La", "Y", "La", "Y"], "cell": [[5.572, 0.0, 0.0], [0.0, 5.572, 0.0], [0.0, 0.0, 8.064532]], "positions": [[1.2537, 1.5323, -0.201602], [4.0397, 1.2537, 0.201602], [1.5323, 4.3183, -0.201602], [4.3183, 4.0397, 0.201602], [0.278616, 0.0, 2.016133], [2.507384, 2.786, 2.016133], [1.2537, 1.5323, 4.233868], [4.0397, 1.2537, 3.830664], [1.5323, 4.3183, 4.233868], [4.3183, 4.0397, 3.830664], [-0.278616, 0.0, 6.048399], [3.064616, 2.786, 6.048399], [0.0, 0.0, 0.0], [2.786, 2.786, 0.0], [0.0, 0.0, 4.032266], [2.786, 2.786, 4.032266], [2.786, 0.0, 2.016133], [0.0, 2.786, 2.016133], [2.786, 0.0, 6.048399], [0.0, 2.786, 6.048399]]}, "structure_after_relaxing_A": {"symbols": ["O", "O", "O", "O", "O", "O", "O", "O", "O", "O", "O", "O", "Sc", "Sc", "Sc", "Sc", "La", "Y", "La", "Y"], "cell": [[5.572, 0.0, 0.0], [0.0, 5.572, 0.0], [0.0, 0.0, 8.122563]], "positions": [[1.092204, 1.699873, 7.586694], [3.910279, 1.12655, 0.445405], [1.661721, 4.44545, 7.677158], [4.479796, 3.872127, 0.535869], [0.535031, 0.298514, 2.030641], [2.091801, 2.927816, 2.030641], [1.092204, 1.699873, 4.597151], [3.910279, 1.12655, 3.615877], [1.661721, 4.44545, 4.506687], [4.479796, 3.872127, 3.525413], [5.036969, -0.298514, 6.091923], [3.480199, 2.644184, 6.091923], [-0.0, 0.0, -0.0], [2.786, 2.786, -0.0], [-0.0, 0.0, 4.061282], [2.786, 2.786, 4.061282], [2.842403, -0.251493, 2.030641], [-0.103252, 2.506246, 2.030641], [2.729597, 0.251493, 6.091923], [0.103252, 3.065754, 6.091923]]}}], "superlattice": {"thicknesses_A": {"K₀.₅Na₀.₅NbO₃": 21.9, "La₀.₅Y₀.₅ScO₃": 26.4}, "atoms_held": [1, 3, 6, 8, 11, 14, 17, 20, 23, 26, 29, 31, 34, 36, 39, 42, 45, 48, 51, 53, 56, 59, 63, 66, 70, 73, 76, 79, 82, 85, 89, 92, 95, 98, 102, 105, 108, 111, 115, 118], "structure_before_relaxing_A": {"symbols": ["O", "O", "O", "O", "O", "O", "O", "O", "O", "O", "O", "O", "O", "O", "O", "O", "O", "O", "O", "O", "O", "O", "O", "O", "O", "O", "O", "O", "O", "O", "O", "O", "O", "Nb", "Nb", "Nb", "Nb", "Nb", "Nb", "Nb", "Nb", "Nb", "Nb", "Nb", "K", "K", "K", "Na", "Na", "Na", "K", "K", "Na", "Na", "Na", "O", "O", "O", "O", "O", "O", "O", "O", "O", "O", "O", "O", "O", "O", "O", "O", "O", "O", "O", "O", "O", "O", "O", "O", "O", "O", "O", "O", "O", "O", "O", "O", "O", "O", "O", "O", "O", "O", "O", "Sc", "Sc", "Sc", "Sc", "Sc", "Sc", "Sc", "Sc", "Sc", "Sc", "Sc", "Sc", "Sc", "La", "La", "La", "Y", "Y", "Y", "La", "La", "La", "La", "Y", "Y", "Y"], "cell": [[5.572, 0.0, 0.0], [0.0, 5.572, 0.0], [0.0, 0.0, 48.278977]], "positions": [[1.310756, 1.475254, 48.165382], [1.310756, 1.475254, 7.843004], [1.310756, 1.475254, 15.799603], [4.122403, 1.33641, 7.957083], [4.122403, 1.33641, 15.913682], [1.449597, 4.23559, 48.278493], [1.449597, 4.23559, 7.956115], [1.449597, 4.23559, 15.912714], [4.261244, 4.096746, 8.070194], [4.261244, 4.096746, 16.026793], [0.06354, 0.095247, 1.98915], [0.06354, 0.095247, 9.945749], [0.06354, 0.095247, 17.902348], [2.690294, 2.723201, 1.98915], [2.690294, 2.723201, 9.945749], [2.690294, 2.723201, 17.902348], [1.310756, 1.475254, 4.091895], [1.310756, 1.475254, 12.048494], [1.310756, 1.475254, 20.005093], [4.122403, 1.33641, 3.977816], [4.122403, 1.33641, 11.934415], [4.122403, 1.33641, 19.891014], [1.449597, 4.23559, 3.978784], [1.449597, 4.23559, 11.935383], [1.449597, 4.23559, 19.891982], [4.261244, 4.096746, 3.864705], [4.261244, 4.096746, 11.821304], [4.261244, 4.096746, 19.777903], [5.50846, 5.476753, 5.96745], [5.50846, 5.476753, 13.924049], [2.881706, 2.848799, 5.96745], [2.881706, 2.848799, 13.924049], [2.881706, 2.848799, 21.880648], [0.0, -0.0, -0.0], [0.0, -0.0, 7.956599], [0.0, -0.0, 15.913198], [2.786, 2.786, 7.956599], [2.786, 2.786, 15.913198], [0.0, -0.0, 3.9783], [0.0, -0.0, 11.934899], [0.0, -0.0, 19.891498], [2.786, 2.786, 3.9783], [2.786, 2.786, 11.934899], [2.786, 2.786, 19.891498], [2.796024, 5.562216, 1.98915], [2.796024, 5.562216, 9.945749], [2.796024, 5.562216, 17.902348], [0.016806, 2.769535, 1.98915], [0.016806, 2.769535, 9.945749], [0.016806, 2.769535, 17.902348], [2.775976, 0.009784, 5.96745], [2.775976, 0.009784, 13.924049], [5.555194, 2.802465, 5.96745], [5.555194, 2.802465, 13.924049], [5.555194, 2.802465, 21.880648], [1.092204, 1.699873, 23.375419], [1.092204, 1.699873, 31.497982], [1.092204, 1.699873, 39.620545], [3.910279, 1.12655, 24.356693], [3.910279, 1.12655, 32.479256], [3.910279, 1.12655, 40.601819], [3.910279, 1.12655, 0.445405], [1.661721, 4.44545, 23.465883], [1.661721, 4.44545, 31.588446], [1.661721, 4.44545, 39.711009], [4.479796, 3.872127, 24.447157], [4.479796, 3.872127, 32.56972], [4.479796, 3.872127, 40.692283], [4.479796, 3.872127, 0.535869], [0.535031, 0.298514, 25.941929], [0.535031, 0.298514, 34.064492], [0.535031, 0.298514, 42.187055], [2.091801, 2.927816, 25.941929], [2.091801, 2.927816, 34.064492], [2.091801, 2.927816, 42.187055], [1.092204, 1.699873, 28.508439], [1.092204, 1.699873, 36.631002], [1.092204, 1.699873, 44.753565], [3.910279, 1.12655, 27.527165], [3.910279, 1.12655, 35.649728], [3.910279, 1.12655, 43.772291], [1.661721, 4.44545, 28.417975], [1.661721, 4.44545, 36.540538], [1.661721, 4.44545, 44.663101], [4.479796, 3.872127, 27.436701], [4.479796, 3.872127, 35.559264], [4.479796, 3.872127, 43.681827], [5.036969, 5.273486, 21.880648], [5.036969, 5.273486, 30.003211], [5.036969, 5.273486, 38.125774], [5.036969, 5.273486, 46.248337], [3.480199, 2.644184, 30.003211], [3.480199, 2.644184, 38.125774], [3.480199, 2.644184, 46.248337], [0.0, 0.0, 23.911288], [0.0, 0.0, 32.033851], [0.0, 0.0, 40.156414], [2.786, 2.786, 23.911288], [2.786, 2.786, 32.033851], [2.786, 2.786, 40.156414], [2.786, 2.786, -0.0], [0.0, 0.0, 27.97257], [0.0, 0.0, 36.095133], [0.0, 0.0, 44.217696], [2.786, 2.786, 27.97257], [2.786, 2.786, 36.095133], [2.786, 2.786, 44.217696], [2.842403, 5.320507, 25.941929], [2.842403, 5.320507, 34.064492], [2.842403, 5.320507, 42.187055], [5.468748, 2.506246, 25.941929], [5.468748, 2.506246, 34.064492], [5.468748, 2.506246, 42.187055], [2.729597, 0.251493, 21.880648], [2.729597, 0.251493, 30.003211], [2.729597, 0.251493, 38.125774], [2.729597, 0.251493, 46.248337], [0.103252, 3.065754, 30.003211], [0.103252, 3.065754, 38.125774], [0.103252, 3.065754, 46.248337]]}, "structure_after_relaxing_A": {"symbols": ["O", "O", "O", "O", "O", "O", "O", "O", "O", "O", "O", "O", "O", "O", "O", "O", "O", "O", "O", "O", "O", "O", "O", "O", "O", "O", "O", "O", "O", "O", "O", "O", "O", "Nb", "Nb", "Nb", "Nb", "Nb", "Nb", "Nb", "Nb", "Nb", "Nb", "Nb", "K", "K", "K", "Na", "Na", "Na", "K", "K", "Na", "Na", "Na", "O", "O", "O", "O", "O", "O", "O", "O", "O", "O", "O", "O", "O", "O", "O", "O", "O", "O", "O", "O", "O", "O", "O", "O", "O", "O", "O", "O", "O", "O", "O", "O", "O", "O", "O", "O", "O", "O", "O", "Sc", "Sc", "Sc", "Sc", "Sc", "Sc", "Sc", "Sc", "Sc", "Sc", "Sc", "Sc", "Sc", "La", "La", "La", "Y", "Y", "Y", "La", "La", "La", "La", "Y", "Y", "Y"], "cell": [[5.572, 0.0, 0.0], [0.0, 5.572, 0.0], [0.0, 0.0, 48.278977]], "positions": [[1.15156, 1.529638, 47.761442], [1.310756, 1.475254, 7.843004], [1.269836, 1.527336, 15.740688], [4.122403, 1.33641, 7.957083], [4.11656, 1.365216, 15.947161], [1.578015, 4.3662, 47.805363], [1.449597, 4.23559, 7.956115], [1.468449, 4.282055, 15.893553], [4.261244, 4.096746, 8.070194], [4.257969, 4.117826, 16.057696], [0.203567, 0.157924, 1.955084], [0.06354, 0.095247, 9.945749], [0.14413, 0.150971, 17.894629], [2.533137, 2.73666, 2.04814], [2.690294, 2.723201, 9.945749], [2.552591, 2.70797, 17.895487], [1.251248, 1.535458, 4.181583], [1.310756, 1.475254, 12.048494], [1.267088, 1.49029, 20.18208], [4.109811, 1.33489, 3.918723], [4.122403, 1.33641, 11.934415], [3.981878, 1.14063, 19.817595], [1.493327, 4.313672, 4.027669], [1.449597, 4.23559, 11.935383], [1.655736, 4.364237, 20.075772], [4.296765, 4.101631, 3.813861], [4.261244, 4.096746, 11.821304], [4.45205, 3.916566, 19.528136], [5.474854, 5.486329, 5.965506], [5.50846, 5.476753, 13.924049], [2.918751, 2.856945, 5.986976], [2.881706, 2.848799, 13.924049], [3.204879, 2.798386, 21.773186], [-0.030594, -0.014637, 0.054882], [0.0, 0.0, 7.956599], [0.005516, -0.082635, 15.91475], [2.786, 2.786, 7.956599], [2.762321, 2.701823, 15.910562], [0.00935, -0.0979, 4.019971], [0.0, 0.0, 11.934899], [0.000353, 0.083446, 19.900285], [2.750944, 2.681548, 3.940958], [2.786, 2.786, 11.934899], [2.906187, 2.904695, 19.879337], [2.818008, 5.476115, 2.010718], [2.796024, 5.562216, 9.945749], [2.799423, 5.540875, 17.851967], [0.012978, 2.675805, 2.12505], [0.016806, 2.769535, 9.945749], [0.058603, 2.708496, 17.751745], [2.779891, -0.004275, 5.986736], [2.775976, 0.009784, 13.924049], [5.509521, 2.726958, 6.015477], [5.555194, 2.802465, 13.924049], [5.622592, 2.939686, 21.979176], [1.218024, 1.582382, 23.41209], [1.092204, 1.699873, 31.497982], [1.092313, 1.700725, 39.615825], [3.945789, 1.110197, 24.216448], [3.910279, 1.12655, 32.479256], [3.913969, 1.133531, 40.605461], [3.967744, 1.0264, 0.013897], [1.800432, 4.527484, 23.635857], [1.661721, 4.44545, 31.588446], [1.661013, 4.448202, 39.714681], [4.481987, 3.872041, 24.485586], [4.479796, 3.872127, 32.56972], [4.477283, 3.877503, 40.689113], [4.61357, 3.845881, 0.202218], [0.523292, 0.291515, 25.94806], [0.535031, 0.298514, 34.064492], [0.527971, 0.308723, 42.181457], [2.105491, 2.902316, 25.953582], [2.091801, 2.927816, 34.064492], [2.087841, 2.915998, 42.173027], [1.104831, 1.697886, 28.515781], [1.092204, 1.699873, 36.631002], [1.070487, 1.708851, 44.772683], [3.93091, 1.144682, 27.506109], [3.910279, 1.12655, 35.649728], [3.888088, 1.104177, 43.805609], [1.66624, 4.445021, 28.418277], [1.661721, 4.44545, 36.540538], [1.687695, 4.474141, 44.580466], [4.487653, 3.876693, 27.448215], [4.479796, 3.872127, 35.559264], [4.478979, 3.865805, 43.680292], [5.214068, 5.330297, 21.775079], [5.037839, 5.275897, 30.005515], [5.036969, 5.273486, 38.125774], [5.121919, 5.277283, 46.244769], [3.485663, 2.641628, 30.0069], [3.480199, 2.644184, 38.125774], [3.417586, 2.699796, 46.213545], [0.058549, -0.045717, 23.93569], [0.0, 0.0, 32.033851], [-0.002038, 0.004541, 40.149746], [2.748768, 2.779025, 23.947764], [2.786, 2.786, 32.033851], [2.785456, 2.785713, 40.149772], [2.848771, 2.800067, 0.000132], [0.00652, 0.002781, 27.973441], [0.0, 0.0, 36.095133], [0.011526, -0.00537, 44.192746], [2.797017, 2.790506, 27.977038], [2.786, 2.786, 36.095133], [2.762225, 2.781636, 44.201811], [2.864401, 5.331628, 25.910757], [2.842403, 5.320507, 34.064492], [2.839538, 5.315088, 42.184522], [5.475276, 2.509517, 25.948526], [5.468748, 2.506246, 34.064492], [5.464335, 2.51376, 42.177559], [2.745193, 0.239999, 22.009159], [2.72996, 0.25172, 30.00209], [2.729597, 0.251493, 38.125774], [2.749715, 0.224544, 46.198859], [0.107086, 3.067144, 29.998655], [0.103252, 3.065754, 38.125774], [0.055901, 3.0343, 46.304915]]}}, "run_times": ["r²SCAN relaxation of a strained layer in the DFT code, 4 runs (20 atoms): 36 to 85 s each on 16 vCPUs (AMD EPYC, Intel Xeon).", "r²SCAN bands and permittivity of a strained layer in the DFT code, 2 runs (20 atoms): 48 to 84 s each on 16 vCPUs (AMD EPYC).", "r²SCAN, HSE06, dielectric-dependent hybrid and spin–orbit levels of a strained layer in the DFT code, 2 runs (20 atoms): 129 to 171 s each on 16 vCPUs (AMD EPYC, Intel Xeon).", "r²SCAN relaxation of the superlattice (120 atoms): 404 s on 16 vCPUs (AMD EPYC)."]}